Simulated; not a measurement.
{"formula": "PtCu2Zn", "space_group": "P4/mmm", "property": "surface energy and work function", "of": {"face": "(1 1 1)", "termination": "PtCu2Zn, with PtCu2Zn at 2.15 Å beneath it as cut"}, "method": {"name": "r²SCAN on a slab", "program": "dft", "known_error": "In our r²SCAN tests, work functions were 0.2 eV too low on average and up to 0.7 (37 faces of 16 crystals), and five elements' mean surface energies within 21% of measurement; compounds' are untested."}, "notes": ["The surface stress is rough: in our test on one face of a metal, it went from 0.8 to 1.9 N/m with the mesh and the thickness.", "The cut breaks 16.7 Cu–Zn (2.64 Å), 16.7 Pt–Cu (2.64 Å), 8.3 Cu–Cu (2.61 Å) and 8.3 Pt–Zn (2.61 Å) bonds per nm², for the two new faces together.", "The slab is bare and stoichiometric. A learned potential (PET-OMat) chose its cut and starting positions, from which r²SCAN relaxed it. A reconstruction may have been missed, and no other thickness was tried.", "The values leave out spin–orbit coupling."], "values": {"surface_energy_J_per_m2": 1.52, "work_function_eV": 4.91, "tensile_surface_stress_averaged_over_directions_N_per_m": 2.4, "outer_atoms_move_out_from_slab_middle_A": {"Pt": -0.09, "Cu": -0.02, "Zn": 0.07}}, "structure": {"cell": {"a": 3.691, "c": 3.78}, "sites": [["Pt", "1a", 0, 0, 0], ["Cu", "2e", 0, 0.5, 0.5], ["Zn", "1c", 0.5, 0.5, 0]], "relaxed_in": "r²SCAN", "starting_structure": "a calculated one from the Open Quantum Materials Database", "slab": {"atoms": 28, "thickness_A": 15.0, "surface_cell": {"a": 5.22, "b": 5.28, "gamma": 60.4}}}, "ground_state": {"method": "r²SCAN", "program": "dft", "energy_above_hull_meV_per_atom": 0, "magnetic_order": "none"}, "run_times": {"this_property": ["The learned potential PET-OMat, first guess at the structure, which DFT may not use (4 atoms): 9 s on 4 vCPUs (AMD EPYC).", "The learned potential PET-OMat, screening and relaxations of candidate slabs, 3 runs (at most 112 atoms): from 25 s (1 face) to 2.6 min (13 faces) on 16 vCPUs, summing to 3.5 min.", "r²SCAN relaxation in a fixed cell, 4 runs (cell with vacuum, 4 steps): from 13 s (16 atoms, 100 k-points) to 32 s (32 atoms, 49 k-points) on 16 vCPUs (AMD EPYC), summing to 84 s.", "r²SCAN single point, 4 runs: from 12 s (8 atoms, 2,178 k-points) to 1.7 min (32 atoms, 121 k-points, cell with vacuum) on 16 vCPUs, summing to 2.8 min.", "r²SCAN single point, 4 runs: from 18 s (4 atoms, 4,050 k-points) to 80 s (4 atoms, 3,751 k-points) on 4 vCPUs, summing to 2.8 min.", "Together these used 2.2 vCPU-hours.", "These runs were for 4 cuts of its faces together."]}}